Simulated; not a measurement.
{"formula": "CaAl2Si3O10·3H2O", "space_group": "Cc", "property": "relaxed structure and formation energy", "method": {"name": "r²SCAN", "program": "dft", "known_error": "On oxides and halides in our tests, it missed measured formation enthalpies by 0.07 eV per atom and volumes by 1% on average. Its competing phases and elements may have used one too. Put on one zero, their energies agreed within 0.13 meV per atom in nine of ten, but about one magnetic run in fifty ended in another state."}, "notes": ["The hull is built from a list of measured and predicted phases of these elements, in the same method. Most of those were relaxed by a learned potential and then loosely by DFT, which in a few left the potential's cell as it was.", "The formation energy leaves out zero-point energy, which matters with so much hydrogen.", "A label such as Al1 counts that element's sites, in the structure's order.", "The gap in r²SCAN is typically 20 to 30% too narrow, by our tests."], "values": {"formation_energy_eV_per_atom": -2.431, "energy_above_hull_meV_per_atom": 8, "cohesive_energy_eV_per_atom": 5.4, "band_gap_eV": 5.77, "gap_is_direct": true, "least_direct_gap_eV": 5.77, "density_g_per_cm3": 2.29, "volume_Å3_per_atom": 11.4, "magnetic_order": "none", "dimensions_of_bonding": 3, "is_polar": true, "nearest_neighbours_Å": {"H–O": 0.96, "Si–O": 1.6, "Al–O": 1.74, "Ca–O": 2.31}, "neighbours": {"Ca": "7 O at 2.31 to 2.59 Å", "Al1 and Al2": "4 O at 1.74 to 1.77 Å [AlO₄ tetrahedron, angles 98 to 117°]", "H1, H3 and H4": "1 O at 0.96 to 0.97 Å, facing 1 O at 2.03 to 2.11 Å (O–H···O 130 to 167°)", "H2 and H6": "1 O at 0.98 Å, facing 1 O at 1.73 Å (O–H···O 153 to 177°)", "H5": "1 O at 0.97 Å, facing 1 O at 1.81 Å (O–H···O 169°)", "Si1, Si2 and Si3": "4 O at 1.60 to 1.65 Å [SiO₄ tetrahedron, angles 104 to 114°]", "O1, O7, O12 and O13": "1 Si at 1.60 to 1.61 Å and 1 Al at 1.74 to 1.75 Å (Si–O–Al 132 to 144°)", "O2, O3, O4 and O10": "1 Si at 1.61 to 1.64 Å, 1 Al at 1.74 to 1.77 Å (Si–O–Al 127 to 138°) and 1 Ca at 2.48 to 2.59 Å", "O5, O8 and O11": "2 H at 0.96 to 0.98 Å (106 to 110° apart) and 1 Ca at 2.31 to 2.35 Å", "O6 and O9": "2 Si at 1.62 to 1.65 Å (133 to 150° apart)"}, "shortest_distances_of_other_pairs_Å": {"Si–Si": 3.02, "Al–Si": 3.05, "Ca–Si": 3.2, "Ca–Al": 3.28, "Al–Al": 3.72}, "lowest_mixture_of_other_formulas": [{"formula": "CaAl2Si2O7(OH)2·H2O", "space_group": "Pna2_1", "share_of_atoms": 0.76, "formation_energy_eV_per_atom": -2.567, "structure_is_from": "the Materials Project"}, {"formula": "H2O", "space_group": "Cmc2_1", "share_of_atoms": 0.12, "formation_energy_eV_per_atom": -1.045, "structure_is_from": "the Materials Project"}, {"formula": "SiO2", "space_group": "P3_221", "share_of_atoms": 0.12, "formation_energy_eV_per_atom": -3.021, "structure_is_from": "the Materials Project"}], "energy_above_that_mixture_meV_per_atom": 8}, "measured": ["Measured at 293 K: a = 6.525 Å, b = 18.977 Å, c = 9.778 Å and β = 108.86° (source paper unknown; COD 1573529). The relaxed volume is 0.5% smaller. In the measured cell, the relaxed fractional coordinates put every atom but H within 0.08 Å of its measured place, and every H within 0.37 Å. A measured place of H is often rough, above all where it was found with X-rays, which hardly see H and put it too near the atom that it is bonded to.", "Measured: density 2.273 g/cm³ (scolecite, from X-ray cell).", "Measured: density 2.3 g/cm³ (scolecite, single crystal).", "Measured: density 2.3 g/cm³ (scolecite, approximate, natural mineral).", "Measured: formation enthalpy -6063.1 kJ/mol for CaAl2Si3O10(H2O)3 (scolecite, 298 K).", "Measured: formation enthalpy -2.5077 eV/atom (scolecite, 298.15 K).", "Measured: volume 11.46 Å³/atom (293 K, diffraction).", "Measured: volume 11.45 Å³/atom (diffraction).", "Measured: volume 11.43 Å³/atom (293 K, diffraction)."], "structure": {"cell": {"a": 6.511, "b": 18.958, "c": 9.772, "beta": 109.06}, "sites": [["Ca", "4a", 0.0009, 0.1074, -0.0008], ["Al", "4a", 0.1884, 0.0327, 0.3822], ["Al", "4a", 0.2746, 0.2121, 0.5457], ["H", "4a", 0.0274, 0.3943, 0.3194], ["H", "4a", 0.0752, 0.4685, 0.3937], ["H", "4a", 0.3409, 0.3078, 0.2192], ["H", "4a", 0.3701, 0.2014, 0.9905], ["H", "4a", 0.4582, 0.1597, 0.1353], ["H", "4a", 0.4389, 0.2551, 0.3512], ["Si", "4a", 0.0811, 0.0824, 0.6479], ["Si", "4a", 0.109, 0.3798, 0.9449], ["Si", "4a", 0.4008, 0.3329, 0.7774], ["O", "4a", 0.0226, 0.2186, 0.4091], ["O", "4a", 0.0455, 0.0989, 0.2636], ["O", "4a", 0.1118, 0.0211, 0.5383], ["O", "4a", 0.1138, 0.0503, 0.8066], ["O", "4a", 0.1409, 0.4228, 0.3854], ["O", "4a", 0.1753, 0.3621, 0.7999], ["O", "4a", 0.2543, 0.145, 0.6629], ["O", "4a", 0.3253, 0.1729, 0.0585], ["O", "4a", 0.3313, 0.3887, 0.081], ["O", "4a", 0.3387, 0.2959, 0.6208], ["O", "4a", 0.4112, 0.3045, 0.3224], ["O", "4a", 0.4652, 0.049, 0.4179], ["O", "4a", 0.4766, 0.1867, 0.4738]], "relaxed_in": "r²SCAN", "before_relaxation": {"source": "a measured one from the Crystallography Open Database", "space_group": "Cc", "cell": {"a": 6.525, "b": 18.977, "c": 9.778, "beta": 108.86}, "sites": [["Ca", "4a", 0, 0.1067, 0], ["Al", "4a", 0.1872, 0.0334, 0.3818], ["Al", "4a", 0.2748, 0.2121, 0.5477], ["H", "4a", 0.0312, 0.397, 0.318], ["H", "4a", 0.0732, 0.4676, 0.396], ["H", "4a", 0.3412, 0.3042, 0.2192], ["H", "4a", 0.3872, 0.1839, 0.983], ["H", "4a", 0.4452, 0.1477, 0.129], ["H", "4a", 0.4472, 0.2567, 0.348], ["Si", "4a", 0.0794, 0.0818, 0.6481], ["Si", "4a", 0.1092, 0.3794, 0.948], ["Si", "4a", 0.4004, 0.3326, 0.779], ["O", "4a", 0.028, 0.2185, 0.4086], ["O", "4a", 0.0415, 0.0988, 0.2635], ["O", "4a", 0.114, 0.0212, 0.5388], ["O", "4a", 0.1137, 0.0495, 0.8064], ["O", "4a", 0.1418, 0.4238, 0.3882], ["O", "4a", 0.1767, 0.3601, 0.8046], ["O", "4a", 0.2469, 0.1457, 0.6628], ["O", "4a", 0.3266, 0.1696, 0.0563], ["O", "4a", 0.3288, 0.3916, 0.0822], ["O", "4a", 0.3361, 0.296, 0.6221], ["O", "4a", 0.4044, 0.3047, 0.3225], ["O", "4a", 0.4614, 0.0507, 0.4158], ["O", "4a", 0.4828, 0.1871, 0.4824]]}}, "notes_on_the_results": {"notes": ["DFT reaches this structure both by itself and after a learned potential has taken the relaxation's first steps. No distortion of lower symmetry was looked for, except any that an order of spins or orbitals brings, so the crystal may be unstable against one.", "The formation energy is relative to fcc Ca, fcc Al, H₂ molecules, diamond Si and O₂ molecules.", "The relaxed crystal is itself among the listed phases, one from the Materials Project, and the Materials Project or the COD lists a sample in its space group.", "No moments survive from a start with parallel spins.", "The band gap is direct, at Γ."]}, "run_times": {"relaxation_and_ground_state": ["The learned potential PET-MAD, first guess at the structure, which DFT may not use (50 atoms): 36 s on 4 vCPUs (AMD EPYC).", "r²SCAN single point, 3 runs (50 atoms): from 22 s (20 k-points, spin-polarised) to 30 s (81 k-points) on 16 vCPUs (AMD EPYC), summing to 82 s.", "r²SCAN relaxation, 2 runs (50 atoms): 18 s (12 k-points, 6 steps) and 26 s (20 k-points, 5 steps) on 16 vCPUs (AMD EPYC).", "r²SCAN single point with band energies, 2 runs (50 atoms, 20 k-points): 17 s (bands at 5 k-points) and 57 s (bands at 64 k-points) on 16 vCPUs (AMD EPYC).", "Together these used 56 vCPU-minutes."]}}